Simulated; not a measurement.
{"material": "amorphous Al₀.₉Zn₀.₁O₁.₄₅ on monolayer WS₂", "family": "amorphous insulators on monolayer channels", "design": {"channel": "WS2", "host": "Al", "guest": "Zn", "share": 0.1, "nitrogen": 0}, "what": "one cell of amorphous Al₀.₉Zn₀.₁O₁.₄₅", "formula": "Al46Zn5O74", "method": "Quenched from the melt with the learned potential PET-MAD, which also gave the vibrations, and relaxed with its cell in r²SCAN (our DFT code). The gap with vibrations is from one snapshot, so its difference from the gap at rest is noisy. A gap is at Γ. It passes over one filled level for every 20 anions, and up to as many empty ones that are spread over fewer than ten atoms. Our DFT code is version 0.2.0, and VASP is version 6.6.1, in our patched build r10. PET-MAD gives forces in two ways, as the gradient of its energy and by a quicker direct prediction, which needn't agree with it. This cell was quenched with the gradient, and the glasses in the method's own check against measurements with the direct forces. The optical permittivity is from r²SCAN in VASP.", "check_against_measurements": {"summary": "This method failed its check, against 20 barriers for holes by photoemission on MoS₂ and WS₂ of one or more layers. A change of insulator was 1.31 eV off (root mean square), where 0.5 was allowed and predicting no change gives 1.28. The values were 1.0 eV off, and the worst, one each of TiO₂ and ZnO, 2.5 eV. Three changes of channel on silica were 0.95 eV off, against 0.57. Six conduction edges by internal photoemission were from 0.4 eV too low to 1.4 eV too high. These figures are from before hydrogen was tethered to the anions in the melt. The channel's gap, which the barrier for electrons subtracts, is unchecked, as are the density, the permittivity and the bonds.", "properties": {}}, "caveats": ["By our own rule, a cell is partly crystallised if its cations' strongest Bragg peak is over half a perfect crystal's. Glassy ones have 0.15 to 0.4 of it, and some lie between.", "The hybrid's gaps of these glasses can miss those of real films by about 2 eV either way. Silica's is 9.9 eV against a measured 8.9 (Afanas'ev and Stesmans, 2000)."], "quench_ps": 13.8, "partly_crystallised": false, "density_g_cm3": 3.28, "optical_permittivity_zz": 2.82, "gap_ev": {"r2scan": 3.916, "hse06": 5.032, "dielectric_dependent_pbe0": 6.829, "dielectric_dependent_pbe0_with_vibrations": 6.783}, "cations": {"Al": {"anions_around": 4.565, "median_bond_angstrom": 1.803}, "Zn": {"anions_around": 4.0, "median_bond_angstrom": 1.972}}, "largest_force_left_ev_angstrom": 0.011, "structure_from_learned_potential": {"lattice_angstrom": [[11.188, 0.0, 0.0], [0.0, 11.188, 0.0], [0.0, 0.0, 11.188]], "sites_fractional": [["O", 0.5704, 0.928, 0.8633], ["O", 0.9673, 0.2535, 0.3015], ["O", 0.9893, 0.3957, 0.7288], ["O", 0.5303, 0.5154, 0.1528], ["Al", 0.6586, 0.2378, 0.4121], ["Al", 0.1423, 0.1268, 0.5519], ["Al", 0.942, 0.8323, 0.4563], ["Al", 0.427, 0.435, 0.8169], ["O", 0.2257, 0.8131, 0.1879], ["O", 0.1982, 0.7955, 0.7218], ["Al", 0.5333, 0.6781, 0.9167], ["Al", 0.9012, 0.5957, 0.5513], ["Al", 0.8426, 0.9511, 0.14], ["O", 0.0785, 0.4343, 0.2793], ["O", 0.6848, 0.0191, 0.6278], ["O", 0.0841, 0.1827, 0.9103], ["O", 0.5752, 0.7386, 0.052], ["Al", 0.5698, 0.2861, 0.6932], ["Al", 0.168, 0.6413, 0.5], ["Al", 0.0371, 0.5438, 0.7702], ["O", 0.3532, 0.3245, 0.7063], ["Al", 0.64, 0.9752, 0.9994], ["Al", 0.2935, 0.1765, 0.216], ["Al", 0.9047, 0.3996, 0.3447], ["O", 0.2967, 0.5749, 0.115], ["Al", 0.3243, 0.9437, 0.1509], ["Al", 0.8933, 0.451, 0.9979], ["Al", 0.6743, 0.7271, 0.4293], ["O", 0.7907, 0.3582, 0.9058], ["O", 0.019, 0.6593, 0.4473], ["O", 0.2049, 0.6029, 0.3486], ["O", 0.8516, 0.9586, 0.4124], ["O", 0.7375, 0.2743, 0.6964], ["Al", 0.4475, 0.1882, 0.0048], ["O", 0.4863, 0.5302, 0.9288], ["Zn", 0.3858, 0.904, 0.8722], ["O", 0.4335, 0.6716, 0.3002], ["O", 0.5544, 0.4494, 0.7017], ["Al", 0.0326, 0.8102, 0.7252], ["Zn", 0.1471, 0.5688, 0.0303], ["O", 0.3207, 0.258, 0.347], ["O", 0.0115, 0.9467, 0.0964], ["O", 0.6234, 0.8738, 0.4134], ["Al", 0.6385, 0.5769, 0.6726], ["Al", 0.8087, 0.6658, 0.8904], ["Al", 0.1943, 0.2889, 0.9642], ["Al", 0.2903, 0.4399, 0.6207], ["O", 0.9021, 0.5403, 0.8583], ["Al", 0.2907, 0.6771, 0.2353], ["O", 0.1438, 0.6122, 0.8617], ["O", 0.152, 0.5104, 0.5937], ["O", 0.5881, 0.6481, 0.5387], ["O", 0.3429, 0.5489, 0.7233], ["O", 0.197, 0.1163, 0.7029], ["O", 0.818, 0.7228, 0.4917], ["O", 0.6795, 0.6744, 0.2779], ["O", 0.618, 0.0884, 0.3642], ["O", 0.991, 0.186, 0.6285], ["Al", 0.5515, 0.9936, 0.7167], ["O", 0.8447, 0.0953, 0.2163], ["Al", 0.1582, 0.9731, 0.3727], ["Al", 0.0556, 0.82, 0.1826], ["Al", 0.0486, 0.3285, 0.1637], ["O", 0.786, 0.5234, 0.6503], ["O", 0.6721, 0.9504, 0.1545], ["O", 0.7957, 0.1592, 0.4838], ["O", 0.2963, 0.4109, 0.9316], ["Al", 0.806, 0.2478, 0.1956], ["O", 0.0558, 0.6606, 0.1557], ["O", 0.2308, 0.0356, 0.2516], ["O", 0.5359, 0.3079, 0.8662], ["O", 0.4005, 0.1022, 0.1289], ["O", 0.4166, 0.9163, 0.684], ["O", 0.3673, 0.4529, 0.4821], ["Al", 0.8162, 0.6582, 0.1935], ["O", 0.8726, 0.0793, 0.7795], ["O", 0.6631, 0.6584, 0.8168], ["O", 0.171, 0.2908, 0.5318], ["Al", 0.2889, 0.8695, 0.6075], ["Al", 0.8894, 0.9464, 0.8629], ["O", 0.8889, 0.7914, 0.834], ["O", 0.4877, 0.1385, 0.7189], ["Al", 0.9139, 0.1081, 0.3678], ["O", 0.7982, 0.9665, 0.9839], ["O", 0.1843, 0.2531, 0.1262], ["O", 0.0462, 0.9538, 0.8263], ["O", 0.5528, 0.2699, 0.5321], ["Zn", 0.1255, 0.0147, 0.9849], ["Al", 0.6646, 0.2728, 0.9508], ["Al", 0.576, 0.9566, 0.2783], ["O", 0.0009, 0.8816, 0.592], ["Al", 0.5476, 0.6681, 0.1897], ["Al", 0.4394, 0.3214, 0.4312], ["Al", 0.033, 0.3451, 0.5871], ["Al", 0.2741, 0.6717, 0.7939], ["O", 0.2359, 0.9849, 0.5111], ["O", 0.8952, 0.3535, 0.124], ["O", 0.0587, 0.8569, 0.3421], ["Al", 0.399, 0.4752, 0.0492], ["Al", 0.8129, 0.1405, 0.6464], ["O", 0.4496, 0.8928, 0.2249], ["O", 0.9931, 0.6565, 0.6718], ["Al", 0.708, 0.9998, 0.4687], ["O", 0.4388, 0.3229, 0.0929], ["O", 0.547, 0.3215, 0.3234], ["O", 0.2944, 0.7324, 0.5249], ["Zn", 0.4294, 0.6311, 0.4675], ["O", 0.6791, 0.2929, 0.1086], ["Al", 0.0471, 0.5902, 0.2965], ["Al", 0.826, 0.4031, 0.7544], ["O", 0.7623, 0.3282, 0.3286], ["O", 0.3201, 0.1828, 0.9105], ["O", 0.2812, 0.9454, 0.9958], ["Al", 0.0418, 0.1135, 0.7744], ["O", 0.8773, 0.8033, 0.1963], ["O", 0.8876, 0.5506, 0.2873], ["Al", 0.3357, 0.1752, 0.755], ["Al", 0.5626, 0.3685, 0.1807], ["Zn", 0.2086, 0.3871, 0.3805], ["O", 0.5973, 0.1279, 0.9783], ["O", 0.8142, 0.5987, 0.0438], ["O", 0.0629, 0.4144, 0.0127], ["O", 0.3958, 0.7346, 0.8657], ["O", 0.9378, 0.4342, 0.496], ["O", 0.0608, 0.0864, 0.4224]]}, "structure_after_r2scan": {"lattice_angstrom": [[11.153, -0.091, -0.003], [-0.091, 11.104, 0.163], [-0.003, 0.163, 11.252]], "sites_fractional": [["O", 0.5681, 0.9203, 0.8644], ["O", 0.9672, 0.2551, 0.3044], ["O", 0.9887, 0.3959, 0.7304], ["O", 0.5317, 0.5165, 0.148], ["Al", 0.6567, 0.2375, 0.4139], ["Al", 0.143, 0.1287, 0.5527], ["Al", 0.9435, 0.8342, 0.4556], ["Al", 0.4276, 0.4345, 0.8195], ["O", 0.2263, 0.8166, 0.19], ["O", 0.1984, 0.7948, 0.7185], ["Al", 0.5333, 0.6835, 0.9126], ["Al", 0.9029, 0.5942, 0.5504], ["Al", 0.8433, 0.9514, 0.14], ["O", 0.0795, 0.4364, 0.2759], ["O", 0.6825, 0.0158, 0.6291], ["O", 0.0821, 0.185, 0.9062], ["O", 0.5781, 0.7451, 0.0468], ["Al", 0.5685, 0.2837, 0.6918], ["Al", 0.1694, 0.6417, 0.4981], ["Al", 0.0324, 0.5437, 0.7756], ["O", 0.3556, 0.324, 0.7085], ["Al", 0.6367, 0.9607, 0.0033], ["Al", 0.2996, 0.1856, 0.2096], ["Al", 0.9046, 0.3979, 0.3468], ["O", 0.2962, 0.5778, 0.1137], ["Al", 0.3253, 0.9498, 0.1523], ["Al", 0.8909, 0.4493, 0.9979], ["Al", 0.6767, 0.7242, 0.4258], ["O", 0.7914, 0.351, 0.9072], ["O", 0.0211, 0.6605, 0.4451], ["O", 0.2066, 0.603, 0.3486], ["O", 0.8505, 0.9595, 0.4149], ["O", 0.7351, 0.2703, 0.6991], ["Al", 0.4493, 0.1921, 0.0001], ["O", 0.4867, 0.5328, 0.9277], ["Zn", 0.3811, 0.9033, 0.8726], ["O", 0.4358, 0.6696, 0.2953], ["O", 0.5577, 0.4449, 0.7085], ["Al", 0.0331, 0.8098, 0.7229], ["Zn", 0.1436, 0.5747, 0.0324], ["O", 0.3204, 0.2623, 0.3437], ["O", 0.0117, 0.9499, 0.0929], ["O", 0.6241, 0.8712, 0.4137], ["Al", 0.6398, 0.5758, 0.6722], ["Al", 0.8059, 0.6648, 0.8903], ["Al", 0.192, 0.2895, 0.9631], ["Al", 0.2933, 0.4392, 0.6194], ["O", 0.8955, 0.5386, 0.8575], ["Al", 0.292, 0.6789, 0.2329], ["O", 0.1422, 0.6118, 0.8615], ["O", 0.1537, 0.5068, 0.5903], ["O", 0.5891, 0.6443, 0.5365], ["O", 0.3443, 0.549, 0.7212], ["O", 0.1974, 0.1141, 0.7032], ["O", 0.8198, 0.7212, 0.4891], ["O", 0.6811, 0.6734, 0.2757], ["O", 0.6176, 0.0884, 0.365], ["O", 0.9926, 0.1886, 0.6292], ["Al", 0.551, 0.9918, 0.7201], ["O", 0.8482, 0.0953, 0.2157], ["Al", 0.16, 0.9809, 0.3731], ["Al", 0.0569, 0.825, 0.1843], ["Al", 0.0466, 0.3297, 0.164], ["O", 0.7858, 0.5207, 0.6491], ["O", 0.6751, 0.9488, 0.1588], ["O", 0.7946, 0.1586, 0.4861], ["O", 0.2955, 0.4126, 0.9307], ["Al", 0.8011, 0.2461, 0.1975], ["O", 0.0556, 0.6652, 0.1565], ["O", 0.2333, 0.0421, 0.2507], ["O", 0.5297, 0.3046, 0.8822], ["O", 0.4019, 0.1039, 0.126], ["O", 0.4153, 0.9175, 0.6843], ["O", 0.3708, 0.4543, 0.482], ["Al", 0.8189, 0.6579, 0.1927], ["O", 0.8721, 0.0757, 0.78], ["O", 0.6623, 0.6596, 0.8128], ["O", 0.1755, 0.2928, 0.533], ["Al", 0.2896, 0.8712, 0.6048], ["Al", 0.891, 0.9416, 0.8649], ["O", 0.8918, 0.7876, 0.8306], ["O", 0.4888, 0.1382, 0.7269], ["Al", 0.9144, 0.1089, 0.3695], ["O", 0.7961, 0.9518, 0.984], ["O", 0.1809, 0.2552, 0.1241], ["O", 0.0478, 0.9526, 0.8259], ["O", 0.5506, 0.2684, 0.5328], ["Zn", 0.129, 0.0162, 0.9817], ["Al", 0.6656, 0.264, 0.954], ["Al", 0.5773, 0.9573, 0.2796], ["O", 0.0029, 0.8827, 0.5895], ["Al", 0.5503, 0.6689, 0.1858], ["Al", 0.4383, 0.3229, 0.4307], ["Al", 0.0397, 0.3519, 0.5897], ["Al", 0.2736, 0.6693, 0.7908], ["O", 0.2391, 0.9908, 0.5101], ["O", 0.892, 0.3531, 0.1254], ["O", 0.0592, 0.8641, 0.3414], ["Al", 0.3961, 0.4775, 0.048], ["Al", 0.812, 0.1391, 0.6476], ["O", 0.4505, 0.8946, 0.2246], ["O", 0.9951, 0.654, 0.6698], ["Al", 0.7073, 0.9984, 0.4712], ["O", 0.4279, 0.3226, 0.1006], ["O", 0.547, 0.3242, 0.3245], ["O", 0.2957, 0.7353, 0.5221], ["Zn", 0.4299, 0.6345, 0.464], ["O", 0.6725, 0.2881, 0.1106], ["Al", 0.0477, 0.5915, 0.2971], ["Al", 0.8248, 0.3991, 0.7551], ["O", 0.7617, 0.3265, 0.3282], ["O", 0.3165, 0.183, 0.9119], ["O", 0.2826, 0.9455, 0.997], ["Al", 0.0412, 0.1137, 0.7732], ["O", 0.8796, 0.8041, 0.2007], ["O", 0.8879, 0.5495, 0.2883], ["Al", 0.3345, 0.1732, 0.7583], ["Al", 0.5585, 0.3677, 0.1796], ["Zn", 0.2085, 0.3887, 0.3782], ["O", 0.5982, 0.1179, 0.9793], ["O", 0.8145, 0.5991, 0.044], ["O", 0.0589, 0.4179, 0.0114], ["O", 0.3919, 0.7337, 0.8661], ["O", 0.9387, 0.4339, 0.4963], ["O", 0.0613, 0.0895, 0.4249]]}, "run_times": ["r²SCAN and HSE06 on the channel in our DFT code, 2 runs (3 to 12 atoms): 22 to 28 s each on 16 vCPUs (AMD EPYC, Intel Xeon).", "melt and quench of the film with PET-MAD, 16 runs (149 atoms): 845 to 3,243 s each on 4 vCPUs (AMD EPYC, Intel Xeon).", "relaxation of the sheet on the film with PET-MAD and D3, 16 runs (185 atoms): 452 to 925 s each on 4 vCPUs (AMD EPYC).", "r²SCAN+rVV10 relaxation of the stack in our DFT code, 16 runs (185 atoms): 41 to 260 s each on 16 vCPUs (AMD EPYC, Intel Xeon).", "melt, quench and vibrations of the glass with PET-MAD, on its energy's gradient, 6 runs (125 atoms): 4,056 to 4,345 s each on 4 vCPUs (AMD EPYC).", "r²SCAN relaxation of the glass in our DFT code, 6 runs (125 atoms): 143 to 353 s each on 16 vCPUs (AMD EPYC, Intel Xeon).", "levels of the glass in our DFT code, once with HSE06 and twice with dielectric-dependent PBE0, 6 runs (125 atoms): 136 to 232 s each on 16 vCPUs (AMD EPYC, Intel Xeon)."]}